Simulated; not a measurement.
{"what": "The least recoil energy that knocks HfF₅ off a surface, as in sputtering and in the ion step of plasma atomic layer etching", "surface": "a rearranged form of amorphous HfO₂ with F, then modified (added HF: 2 in the cell, or 1.7 per nm²)", "kick": "It's given to the group HfF₅, led by its Hf, with ligands that it shared with its neighbours, along the outward normal. All its atoms get the same velocity, whereas a real collision usually hits one. Of a recoil of the Hf alone, only 65% would be the motion of the group as a whole, so its threshold could be quite different.", "series": "Other records change the material, its ending, the modifier, its coverage, the kicked atoms or the angle.", "method": "Born–Oppenheimer molecular dynamics in plane-wave PAW DFT, with r²SCAN in VASP, a cutoff of 400 eV and no dipole correction. It has Γ alone, Gaussian smearing of 0.08 eV, whose free energy it follows, and the PAW files F, H, Hf_pv and O.", "search": "The kicked atoms are given one common velocity, and the rest start still, at 0 K. Velocity Verlet moves them on VASP's forces, with no thermostat and a time step that keeps each move under about 0.1 Å. As bonds stretch, the electrons are solved again from spin-polarised starts, and a lower state is taken. A trial near the threshold then goes back to about where that state became the lower. The energy that it still gains is added to the outward motion of the kicked atoms and their ligands. A trial ends once the leading atom has turned back, or has come clear, with whatever it carries, by 2.5 Å more than the covalent radii's sum and at least 4 Å, or by 0.8 Å less once it's over the whole slab and pulled by under 0.2 eV/Å. One that does neither in 1.6 ps or 700 steps, or that nears the slab's next image, counts as not leaving. One that is clear counts as leaving if it has energy to spare. That is its kinetic energy along the normal, less the binding that remains and the numerical drift of the total energy, of which a hot molecule, or one with atoms that weren't kicked, is charged only its rise's share. The binding comes from the slab and the fragment calculated apart, each neutral and as it stands. Kicks are tried until one that takes it off and one that doesn't lie within 6%. That assumes that a stronger kick never does less, which can fail where the atom runs into others or can take them with it. Where that seemed likely, a weaker kick was tried too.", "limits": "This is one site and one direction, and counts only the first flight. What leaves is taken to be neutral, and the electrons stay in their lowest state that was found. Their total spin is free to change, which a real flight may be too quick for, and would then cost more. There are no vibrations, which would spread the threshold, and no spin–orbit coupling, which would lower it for a heavy open-shell atom. It isn't the ion energy at which sputtering begins, since an ion passes on only part of its energy, and that has to be turned outwards.", "check_against_measurements": "Three thresholds in r²SCAN were checked against electron-beam damage. A threshold's largest part is the energy to free an atom, which was checked by 24 elements' cohesive energies, without zero-point or spin–orbit terms. In r²SCAN those are a mean of 0.36 eV (6%) off, and the differences between elements 0.51 eV (25%), of which 94% have the right sign. The three thresholds meet the marks that were set beforehand, and those differences miss theirs, of 20%. Neither check has a surface of this sort, so it's unchecked.", "slab": "Hf₂₈F₁₀H₈O₅₅, over 119 Å². The slab was cut from a glass that the learned potential PET-MAD-S 1.6 quenched from the melt, and that r²SCAN+rVV10 relaxed to zero stress. Its lower part is held, and carries three split water molecules. That potential placed the water, and annealed the slab, and r²SCAN+rVV10 then chose among several forms. The top's F atoms took the places of the hydroxyls from four split water molecules. This is one patch of 1.2 nm² of one glass, whose sites differ from each other and from other patches'. All that, and any count in its name, describes the surface as it was first made. A further search with nothing added, on learned potentials and then in DFT, found a rearranged form, which is the start here. Its energy against the first, in eV a cell, is -0.29 in r²SCAN+rVV10, -0.28 in RPBE and -0.23 in rev-vdW-DF2. Back bonds broken: 5 Hf–F and 4 Hf–O. New ones: 3 Hf–O and 4 Hf–F. A real surface needn't have this form. The modified layer is the lowest, in r²SCAN+rVV10 in our DFT code, of those that learned potentials proposed after 4,040 trial structures. A plasma leaves a layer that is less ordered, and often thicker. Its lattice is r²SCAN+rVV10's, from our DFT code. Its free atoms were relaxed in r²SCAN in VASP, to a largest force of 0.04 eV/Å.", "threshold_in_r²SCAN": {"eV": 9.99, "between_eV": [9.716, 10.25], "found": "where the spare energy vanishes, by interpolation", "the_Hf_leaves_just_above_it_as": "HfF₄", "note": "After a kick of 9.716 eV, HfF₄ comes clear, but too slowly along the normal to get away. It then still has 0.6 eV of sideways motion, and wasn't followed further, so it might bounce off, and a kick under this threshold remove it in the end."}, "the_kicked_atoms": {"about": "In r²SCAN, before the kick. Bonds are judged by distance, up to 1.25 times the covalent radii's sum, but none is counted between a compound's cations, and only one for an H on a non-metal. Bader's charges scatter by about 0.1 e between like atoms.", "kicked_mass_Da": 273.5, "depth_of_the_Hf_under_the_highest_atom_Å": 1.84, "bonds_to_the_rest_Å": {"Hf–O": [1.95], "F–Hf": [2.08, 2.09, 2.15, 2.27]}, "bonds_within_the_group_Å": {"Hf–F": [1.9, 2.01, 2.07, 2.13, 2.16]}, "Bader_charges_e": {"the_kicked_Hf": 2.71, "the_whole_group": -0.95, "mean_of_the_atoms_that_hold_it": {"Hf": 2.68, "O": -1.28}}, "the_slab's_gap_on_these_k_points_eV": 4.36}, "frozen_removal_energy": {"about": "The energy to take the kicked atoms far away with every atom frozen, theirs and the slab's, as single points on the r²SCAN structure. The slab and the free atoms are each neutral, and each the lowest that a few starting spins led to. The other methods start from r²SCAN's electronic states, and only rVV10 has long-range dispersion. Nothing relaxes, so it's more than a desorption energy.", "eV": {"r²SCAN": 14.17, "r²SCAN+rVV10": 14.66, "PBEsol": 13.46, "RPBE": 11.45, "HSE06": 14.1}, "the_methods": "agree that it costs energy", "spread_eV": 3.21, "spread_%_of_r²SCAN's": 22.6, "moments_in_r²SCAN_μB": {"free HfF₅": 1, "the slab that is left": 1.0}}, "trials_in_r²SCAN": [{"kick_eV": 9.716, "outcome": "HfF₄ comes clear, but would fall back", "kicked_atoms_that_the_Hf_left_behind": ["F"], "after_fs": 424, "steps_calculated": 283, "highest_rise_of_the_group's_centre_Å": 4.23, "binding_that_remains_eV": 0.16, "spare_eV": -0.2, "drift_of_the_total_energy_%_of_the_kick": 7.4}, {"kick_eV": 10.25, "outcome": "HfF₄ leaves", "kicked_atoms_that_the_Hf_left_behind": ["F"], "after_fs": 372, "steps_calculated": 248, "highest_rise_of_the_group's_centre_Å": 4.61, "binding_that_remains_eV": 0.22, "spare_eV": 0.19, "drift_of_the_total_energy_%_of_the_kick": 6.4}, {"kick_eV": 12.08, "outcome": "HfF₄ leaves", "kicked_atoms_that_the_Hf_left_behind": ["F"], "after_fs": 256, "steps_calculated": 171, "highest_rise_of_the_group's_centre_Å": 4.72, "kinetic_energy_along_the_normal_eV": 2.73, "binding_that_remains_eV": 0.02, "spare_eV": 2.53, "drift_of_the_total_energy_%_of_the_kick": 4.9}, {"kick_eV": 20.14, "outcome": "HfF₄ leaves", "kicked_atoms_that_the_Hf_left_behind": ["F"], "after_fs": 162, "steps_calculated": 108, "highest_rise_of_the_group's_centre_Å": 4.99, "kinetic_energy_along_the_normal_eV": 10.95, "binding_that_remains_eV": 0.1, "spare_eV": 10.58, "drift_of_the_total_energy_%_of_the_kick": 2.6}], "the_slowest_flight_that_left": {"about": "In r²SCAN, after the kick of 10.25 eV. The rise, the kinetic energy and the pull are along the normal, for the centre of mass of the kicked atoms with any ligands that hung on them, less any that have broken away. Their moment is that within the PAW spheres, which hold only part of it.", "columns": ["fs", "rise_Å", "kinetic_energy_eV", "the_cell's_potential_energy_eV", "pull_back_eV_per_Å", "moment_μB"], "rows": [[20.8, 0.53, 8.0, 1.71, 6.07, 0.0], [43.3, 1.02, 5.28, 3.42, 4.66, 0.0], [71.8, 1.51, 3.64, 4.75, 1.02, 0.0], [103.3, 2.01, 3.2, 5.16, 3.35, 0.0], [140.8, 2.51, 2.33, 5.38, -1.39, 0.0], [184.3, 3.14, 1.56, 5.93, 1.52, 0.0], [221.8, 3.51, 1.05, 6.77, 1.1, 0.0], [283.3, 4.0, 0.72, 7.25, 0.31, 0.0], [355.3, 4.5, 0.57, 7.19, 0.26, 0.0]], "hardest_pull_eV_per_Å": 6.11, "at_a_rise_of_Å": 0.6, "as_HfF₄_comes_clear": {"angle_from_the_normal_deg": 41, "kinetic_energy_of_its_sideways_motion_eV": 0.4, "kinetic_energy_of_its_rotation_and_vibration_eV": 0.59, "kinetic_energy_of_the_slab_eV": 2.42, "largest_move_of_an_atom_of_the_slab_Å": 2.78}}, "tests_of_the_method": {"The frozen removal energy in r²SCAN on a shifted 2×2 mesh": {"eV": 14.16, "difference_eV": 0.0, "difference_%": 0.0}}, "structure": {"about": "In Å, with atoms counted from 0.", "cell": [[11.045, 0.0, 0.0], [-0.301, 10.819, 0.0], [0.0, 0.0, 26.6]], "symbols": ["O", "O", "O", "Hf", "Hf", "O", "O", "O", "Hf", "O", "Hf", "Hf", "O", "O", "O", "O", "O", "Hf", "O", "Hf", "Hf", "O", "O", "O", "O", "O", "O", "Hf", "O", "O", "Hf", "O", "Hf", "Hf", "O", "Hf", "O", "O", "O", "Hf", "O", "H", "H", "O", "H", "H", "O", "H", "H", "O", "Hf", "O", "O", "O", "O", "O", "Hf", "Hf", "O", "O", "Hf", "O", "O", "Hf", "O", "O", "O", "O", "Hf", "O", "Hf", "O", "Hf", "O", "O", "O", "O", "Hf", "F", "Hf", "F", "Hf", "Hf", "O", "O", "F", "O", "Hf", "O", "O", "F", "O", "Hf", "F", "F", "F", "F", "H", "H", "F", "F"], "positions": [[4.261, 1.958, 4.916], [9.528, 8.735, 4.066], [10.165, 4.413, 4.75], [1.026, 4.792, 4.981], [-0.088, 9.996, 4.558], [4.146, 7.474, 2.655], [6.901, 8.256, 4.61], [1.971, 3.436, 3.627], [3.057, 7.979, 4.209], [5.046, 4.194, 6.951], [2.333, 1.742, 4.914], [5.618, 2.347, 6.356], [9.872, 0.572, 5.287], [7.57, 2.533, 5.751], [1.544, 9.102, 3.87], [0.983, 5.385, 6.872], [2.018, 6.307, 4.3], [8.725, 8.243, 5.782], [9.403, 6.454, 6.39], [8.717, 4.309, 6.109], [5.617, 9.168, 6.042], [10.53, 9.066, 6.431], [4.279, 2.08, 8.061], [5.564, 0.263, 6.567], [1.72, 0.124, 5.932], [3.958, 7.954, 6.117], [6.887, 7.56, 6.973], [8.797, 1.012, 6.78], [7.66, 9.826, 6.836], [9.74, 2.813, 7.216], [-0.152, 6.857, 7.828], [7.726, 4.499, 7.956], [0.732, 10.249, 7.7], [0.517, 3.438, 7.92], [1.548, 3.061, 6.13], [6.206, 5.764, 7.69], [1.466, 8.172, 7.661], [6.846, 1.814, 8.203], [5.192, 9.052, 8.168], [3.387, 7.977, 8.179], [6.962, 5.309, 5.578], [6.879, 6.044, 4.958], [6.892, 8.544, 3.691], [1.034, 0.885, 3.479], [0.503, 1.544, 3.021], [2.618, 3.776, 3.006], [4.565, 9.685, 4.312], [4.377, 10.627, 4.22], [3.936, 6.808, 2.0], [4.214, 6.15, 8.372], [4.052, 3.924, 8.84], [9.404, 8.115, 8.824], [9.927, 0.195, 8.263], [10.309, 5.043, 8.613], [5.822, 4.331, 9.636], [2.769, 10.162, 8.552], [5.175, 0.298, 8.649], [7.37, 8.743, 8.762], [0.952, 1.493, 8.346], [3.8, 2.76, 10.592], [7.466, 3.217, 9.528], [-0.069, 3.137, 10.232], [0.422, 6.84, 9.923], [4.64, 5.565, 12.745], [6.879, 6.848, 9.39], [0.42, 9.897, 9.703], [4.326, 0.264, 10.483], [6.657, 10.456, 9.588], [10.705, 1.066, 9.985], [8.328, 4.737, 10.735], [10.319, 5.123, 10.598], [8.731, 1.722, 10.338], [2.212, 10.11, 10.704], [2.059, 4.047, 9.18], [5.614, 1.551, 14.002], [7.9, 8.672, 10.952], [2.972, 8.101, 10.224], [10.164, 8.588, 10.754], [6.794, 5.611, 12.907], [7.521, 6.61, 11.238], [5.183, 3.634, 12.622], [7.906, 0.131, 11.336], [4.545, 1.538, 12.034], [1.507, 1.188, 11.011], [9.598, 10.472, 11.321], [6.052, -0.155, 12.249], [0.874, 5.005, 11.82], [1.92, 3.267, 11.109], [9.508, 6.806, 11.605], [3.328, 5.237, 11.343], [3.279, -0.019, 12.616], [0.958, 8.6, 11.836], [1.919, 6.851, 11.389], [3.158, 7.059, 13.061], [2.861, 2.577, 12.886], [5.511, 7.159, 11.746], [4.285, 5.228, 14.582], [6.551, 1.254, 13.866], [5.634, 2.407, 14.452], [6.374, 1.984, 11.047], [8.078, 0.99, 13.123]], "held_atoms": [0, 1, 2, 3, 4, 5, 6, 7, 8, 9, 10, 11, 12, 13, 14, 15, 16, 17, 18, 19, 20, 21, 22, 23, 24, 25, 26, 27, 28, 29, 30, 31, 32, 33, 34, 35, 36, 37, 38, 39, 40, 41, 42, 43, 44, 45, 46, 47, 48], "kicked_atoms": [63, 96, 80, 95, 93, 78], "direction_of_the_kick": [0, 0, 1], "moves_of_over_0.2_Å_by_the_end_of_the_trial_at_10.25_eV": {"O 59": [0.19, 0.31, 0.18], "Hf 63": [-0.99, 0.95, 4.73], "O 66": [0.0, 0.2, -0.04], "O 69": [0.25, -0.17, -0.07], "Hf 70": [0.33, 0.06, -0.03], "O 74": [-0.09, 1.68, -0.52], "O 76": [0.08, 0.18, 0.13], "F 78": [-1.47, 1.68, 3.82], "Hf 79": [0.13, -0.34, -0.11], "F 80": [-2.71, 1.55, 4.17], "F 85": [0.02, 0.27, 0.09], "O 86": [0.48, 0.08, -0.23], "O 89": [-0.57, 1.56, 2.01], "F 90": [0.07, 0.2, 0.02], "O 91": [-0.03, 0.32, 0.12], "Hf 92": [0.05, 0.39, 0.42], "F 93": [-0.36, 1.01, 4.85], "F 94": [0.2, 0.09, 0.03], "F 95": [1.04, -1.43, 0.95], "F 96": [-0.06, 0.42, 4.51], "H 97": [-0.4, 2.65, -0.73], "H 98": [-0.75, 1.35, -0.47], "F 100": [0.15, -0.16, 0.08]}}, "run_times": ["r²SCAN relaxation in VASP (101 atoms): 622 s on 32 vCPUs (Intel Xeon).", "single point in VASP (r²SCAN), 8 runs (95 to 101 atoms): 66 to 780 s each on 32 vCPUs (AMD EPYC, Intel Xeon).", "single points of a free atom or molecule in VASP, in several spin states (r²SCAN), 5 runs (5 to 6 atoms): 177 to 789 s each on 16 vCPUs (AMD EPYC, Intel Xeon).", "a leg of a r²SCAN trajectory in VASP, 8 runs (101 atoms): 1,187 to 4,634 s each on 32 vCPUs (AMD EPYC, Intel Xeon).", "single points in VASP (r²SCAN, r²SCAN+rVV10, PBEsol, RPBE), 2 runs (95 to 101 atoms): 225 to 513 s each on 32 vCPUs (AMD EPYC, Intel Xeon).", "single points of a free atom or molecule in VASP, in several spin states (r²SCAN, r²SCAN+rVV10, PBEsol, RPBE) (6 atoms): 504 s on 16 vCPUs (AMD EPYC).", "r²SCAN single point in VASP, with Bader's charges by critic2 (101 atoms): 176 s on 32 vCPUs (AMD EPYC).", "single points in VASP (r²SCAN, HSE06), 2 runs (95 to 101 atoms): 927 to 1,230 s each on 32 vCPUs (AMD EPYC).", "single points of a free atom or molecule in VASP, in several spin states (r²SCAN, HSE06) (6 atoms): 675 s on 16 vCPUs (AMD EPYC)."]}